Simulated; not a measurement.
{"formula": "Sr3InO", "space_group": "C2/m", "property": "magnetic ground state among collinear orders", "method": {"name": "r²SCAN+rVV10", "program": "dft", "known_error": "On metals with no moment on V to Ni or in an f shell in our tests, it told rightly whether a magnet has a net moment or is an antiferromagnet in 4 of 7, gave moments to 7 of 18 that have no magnetic order, and made weak magnets' moments several times too large. Its competing phases and elements may have used any of our builds. Put on one zero, their energies agreed within 0.13 meV per atom in nine of ten, but about one magnetic run in fifty ended in another state."}, "notes": ["The moments are spins alone, and a site's is that within a sphere whose radius is about 0.4 of its atom's shortest bond.", "The polarisation is averaged over about 0.1 eV."], "caution": "Some of these results are doubtful; see the notes after them.", "values": {"magnetic_order": "ferromagnetic", "kind_of_order_is_decided_in_this_method": false, "net_moment_μB_per_formula_unit": 0.52, "magnetisation_T": 0.038, "site_moments_μB": {"In": 0.04}, "spin_polarisation_at_fermi_level_percent": 8, "list_of_orders": [{"order": "parallel spins", "energy_meV_per_magnetic_atom": 0}, {"order": "no moments", "energy_meV_per_magnetic_atom": 8.8}]}, "structure": {"cell": {"a": 12.211, "b": 4.944, "c": 11.149, "beta": 106.55}, "sites": [["Sr", "4i", 0.0609, 0, 0.1678], ["Sr", "4i", 0.1648, 0, 0.594], ["Sr", "4i", 0.3425, 0, 0.0643], ["In", "4i", 0.475, 0, 0.6281], ["O", "4i", 0.1361, 0, 0.984]], "relaxed_in": "r²SCAN+rVV10", "starting_structure": "a calculated one from the Alexandria database"}, "ground_state": {"method": "r²SCAN+rVV10", "program": "dft", "energy_above_hull_meV_per_atom": 127}, "notes_on_the_results": {"notes": ["By their coarse meshes of k-points, the list's energies can be several meV off.", "The crystal lies 127 meV per atom above another structure of this formula, one from OQMD in space group Pm-3m.", "The magnetic order is undecided, since a rougher run with opposed spins, which are slight within the atomic spheres, ended near or below parallel spins and wasn't followed up. The values are for the lowest of the other states. DFT often gives a metal weak moments that the real one lacks, so this one's may not be real.", "No state is clearly lower than this one, of those found from seven collinear starts. The list's distances and energies, per Sr or In or O atom, are from rougher runs with fewer k-points, on the structure relaxed from parallel spins. With the two compared states relaxed and with the full k-points, the best other state lies 7.6 meV per Sr or In or O atom higher. Most of the moment lies outside the spheres of the atoms that count as magnetic, so these energies aren't couplings between those atoms' spins. One rougher run, whose opposed spins are slight within the atomic spheres, ended 3.2 meV per Sr or In or O atom above parallel spins, and isn't counted among the other states. So parallel spins may lead by less or not at all."]}}